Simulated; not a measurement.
{"formula": "V6CrFe2", "space_group": "P-3m1", "property": "Bader charges", "method": {"name": "r²SCAN, with Bader's analysis of the density", "program": "our DFT code", "known_error": "In our tests on over 100 crystals, our DFT code's and VASP's mean charges of an element differed by 0.01 e in the median, and by about 0.3 e at most, in perchlorates, where our DFT code's match a calculation with all the electrons."}, "notes": ["Sites are numbered by element in the order of the structure's list, and are given only where an element's atoms differ by 0.05 e or more.", "A Bader charge is not an oxidation state: in a salt it's usually smaller, and in an alloy it also counts how the atoms share the space.", "Our own script averages the atoms' charges, and gives any maximum of the density on a bond between two like atoms of a non-metal or metalloid to those atoms.", "Electrons between the atoms, as in an electride, count as an atom's unless the density has a maximum there.", "The remaining notes are on the crystal's structure and ground state.", "r²SCAN puts the magnetic metals Cr, Fe and Co too low in energy beside many of their compounds, so one that has been made can seem unstable, most of all where that element is among its competing phases.", "r²SCAN can give a metal moments that are too large, or that the real one lacks, and can choose the wrong order."], "structure": {"cell": {"a": 4.1, "c": 7.78}, "sites": [["V", "2c", 0, 0, 0.336], ["V", "2d", "1/3", "2/3", 0.1115], ["V", "2d", "1/3", "2/3", 0.7707], ["Cr", "1a", 0, 0, 0], ["Fe", "2d", "1/3", "2/3", 0.4482]], "relaxed_in": "r²SCAN", "starting_structure": "a calculated one from the Alexandria database"}, "values": {"mean_charges_e": {"V": 0.34, "Cr": -0.62, "Fe": -0.71}, "charges_of_unlike_sites_e": {"V1": 0.44, "V2": 0.33, "V3": 0.24}, "mean_basin_volumes_Å3": {"V": 11.8, "Cr": 14.4, "Fe": 14.0}}, "ground_state": {"method": "r²SCAN", "program": "our DFT code", "energy_above_hull_meV_per_atom": 54, "magnetic_order": "ferrimagnetic"}, "run_times": {"this_property": ["Our DFT code, r²SCAN single point with Bader charges (9 atoms, 972 k-points, spin-polarised): 56 s on 16 vCPUs (Intel Xeon)."]}}